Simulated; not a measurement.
{"formula": "RbK2YCl6", "space_group": "R3", "property": "refractive index and optical absorption", "method": {"name": "r²SCAN+rVV10 by independent particles, moved to HSE06's gap, without excitons, local fields, phonons or spin–orbit coupling", "program": "dft", "known_error": "In our tests on 54 crystals with direct gaps over 1.2 eV, it missed the refractive index measured below the gap by 3% on average, while Abbe numbers were about a quarter too high, and absorption near the edge was often only half the measured."}, "notes": ["The onsets rest on HSE06's gap, which is too narrow in such halides, and leave out excitons, which lower a real edge and so take back part of that error. In our tests on five, that gap lay from 1.5 eV under the measured edge of absorption to 0.3 above it.", "The remaining notes are on the crystal's structure and ground state.", "The gap of a halide in r²SCAN+rVV10 is typically 25 to 35% too narrow, by our tests."], "structure": {"cell": {"a": 7.676, "c": 19.525}, "sites": [["Rb", "3a", 0, 0, 0], ["K", "3a", 0, 0, 0.2077], ["K", "3a", 0, 0, 0.7209], ["Y", "3a", 0, 0, 0.5113], ["Cl", "9b", 0.0024, 0.7317, 0.5961], ["Cl", "9b", 0.0616, 0.3567, 0.1067]], "relaxed_in": "r²SCAN+rVV10", "starting_structure": "a calculated one from the Alexandria database"}, "values": {"refractive_index_at_long_wavelengths": 1.58, "electronic_permittivity": 2.5, "refractive_index_at_589_nm": 1.6, "birefringence_at_long_wavelengths": 0.005, "birefringence_at_589_nm": 0.005, "abbe_number": 44, "onset_of_direct_absorption_at_1_per_μm_eV": 6.84, "onset_above_band_gap_eV": 0.06, "onset_of_direct_absorption_at_10_per_μm_eV": 6.89, "direct_absorption_at_589_nm_per_μm": 0, "efficiency_of_an_ideal_solar_cell_0.5_μm_thick_by_direct_absorption_percent": 0.0}, "ground_state": {"method": "r²SCAN+rVV10", "program": "dft", "energy_above_hull_meV_per_atom": 45, "magnetic_order": "none"}, "notes_on_the_results": {"notes": ["Every transition is moved up by 0.81 eV, which makes the least direct gap 6.84 eV, as in HSE06. The band gap in HSE06 is 6.79 eV, and without phonons nothing is absorbed between the two.", "The transition across r²SCAN+rVV10's least direct gap, at Γ, is allowed: its Kane energy 2|p|²/m is 1.98 eV, as a mean over polarisations (2.3 across c and 1.3 along c). That is summed over the 3 transitions within about 0.03 eV of the lowest. Another strong transition lies only 0.14 eV higher, and isn't counted.", "Up to 14 eV, the mean ε₂, smoothed by 0.1 eV, has peaks of 5.0 at 7.3 eV and 3.7 at 9.6 eV."]}, "run_times": {"this_property": ["HSE06 single point with band energies (10 atoms, 16 k-points, bands at 5 k-points): 34 s on 16 vCPUs (Intel Xeon).", "r²SCAN+rVV10 single point with independent-particle optics (10 atoms, 4×4×4 k-mesh, 108 bands, k·p interpolation between the k-points): 56 s on 4 vCPUs (Intel Xeon).", "r²SCAN+rVV10 single point with independent-particle optics (10 atoms, 4×4×4 k-mesh, 1 k-point for the optics, 41 empty bands): 62 s on 4 vCPUs (Intel Xeon).", "Together these used 17 vCPU-minutes."]}}